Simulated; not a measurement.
{"formula": "WPt12Cu3", "space_group": "P4/mmm", "property": "electric field gradients and quadrupole couplings", "method": {"name": "r²SCAN", "program": "dft", "known_error": "These runs use's own PAW data, which differ from the ground state's."}, "notes": ["The gradients are for atoms at rest. Vzz is the tensor's principal value of largest size. A coupling is the size of eQVzz/h, for the isotope's tabulated quadrupole moment Q (Stone, IAEA, INDC(NDS)-0833, 2021). A site's number counts its element's sites in the structure's order.", "Spin–orbit coupling is left out, which can move the gradients at and beside W and Pt. In our tests it moved some heavy elements' by next to nothing, and Bi's in Bi₂Se₃ by over half.", "At W, Cu1 and Cu2, a coarser mesh of k-points may change the gradient by up to a quarter, or by 0.04 × 10²¹ V/m² where it is small."], "caution": "Some of these results are doubtful; see the notes after them.", "values": {"sites": {"W": {"Vzz_1e21_V_per_m2": 2.03, "asymmetry": 0.0}, "Pt1": {"Vzz_1e21_V_per_m2": -5.42, "asymmetry": 0.0, "Vzz_axis": "along c"}, "Pt2": {"Vzz_1e21_V_per_m2": -2.18, "asymmetry": 0.0, "Vzz_axis": "along c"}, "Pt3": {"Vzz_1e21_V_per_m2": -1.59, "asymmetry": 0.0, "Vzz_axis": "along c"}, "Pt4": {"Vzz_1e21_V_per_m2": -6.64, "asymmetry": 0.21, "Vzz_axis": "at right angles to c"}, "Pt5": {"Vzz_1e21_V_per_m2": -3.72, "asymmetry": 0.6, "Vzz_axis": "at right angles to c"}, "Cu1": {"Vzz_1e21_V_per_m2": -0.19, "asymmetry": 0.0, "isotope": "63Cu", "quadrupole_coupling_size_MHz": 0.989, "highest_NQR_line_MHz": 0.495}, "Cu2": {"Vzz_1e21_V_per_m2": 1.02, "asymmetry": 0.0, "isotope": "63Cu", "quadrupole_coupling_size_MHz": 5.44, "highest_NQR_line_MHz": 2.72}}}, "structure": {"cell": {"a": 3.899, "c": 15.41}, "sites": [["W", "1a", 0, 0, 0], ["Pt", "1c", 0.5, 0.5, 0], ["Pt", "1d", 0.5, 0.5, 0.5], ["Pt", "2h", 0.5, 0.5, 0.2515], ["Pt", "4i", 0, 0.5, 0.1249], ["Pt", "4i", 0, 0.5, 0.376], ["Cu", "1b", 0, 0, 0.5], ["Cu", "2g", 0, 0, 0.2543]], "relaxed_in": "r²SCAN", "starting_structure": "a calculated one from the Alexandria database"}, "ground_state": {"method": "r²SCAN", "program": "dft", "energy_above_hull_meV_per_atom": 29, "magnetic_order": "none"}, "notes_on_the_results": {"notes": ["At Pt2, a coarser mesh of k-points changes the gradient by 19%.", "At Pt3, a coarser mesh of k-points changes the gradient by 8%.", "At Pt5, a coarser mesh of k-points changes the gradient by 6%.", "By Löwdin's projections in the DFT code, Pt1's d orbitals hold 8.90 electrons, and dxy + dx²−y² − (dxz + dyz)/2 − dz² is −0.09, with z along the axis of Vzz; Pt4's d orbitals hold 8.93 electrons, and dxy + dx²−y² − (dxz + dyz)/2 − dz² is −0.01, with z along the axis of Vzz; Pt5's d orbitals hold 9.00 electrons, and dxy + dx²−y² − (dxz + dyz)/2 − dz² is +0.10, with z along the axis of Vzz. These counts move charge from anions to cations, so they compare only between sites with like neighbours, and to about 0.03 electron. A positive imbalance makes Vzz more positive, but uneven p orbitals, which aren't counted, often outweigh it.", "The gradient at Pt1, Pt2, Pt3, Pt4 and Pt5 is what is left of large parts that cancel.", "We haven't compared a gradient at W, Pt1, Pt2, Pt3, Pt4 and Pt5 with measurement, so the known error doesn't cover it."]}, "run_times": {"this_property": ["r²SCAN single point with electric field gradients (16 atoms, 768 k-points): 87 s on 4 vCPUs (Intel Xeon).", "r²SCAN single point with electric field gradients on a coarser k-mesh as a check (16 atoms, 392 k-points): 91 s on 4 vCPUs (Intel Xeon).", "r²SCAN single point (16 atoms, 864 k-points): 36 s on 16 vCPUs (Intel Xeon).", "Together these used 21 vCPU-minutes."]}}